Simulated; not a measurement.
{"formula": "CaRu2C2", "space_group": "Fddd", "property": "optical response and colour of a metal", "method": {"name": "r²SCAN", "program": "dft", "known_error": "In our tests on 21 metals, its reflectance near 633 nm missed the measured one by 4 percentage points in the median, but by 19 to 28 in copper, TiN and AuAl₂, and in an earlier test by 38 in VN."}, "notes": ["The spectrum is that of independent particles, without local fields or spin–orbit coupling. The free electrons' damping isn't calculated, but taken as 0.1 eV. The transitions between bands are smeared by 0.1 eV, and their lifetimes, which would smooth peaks and dips, are left out.", "A reflectance is a flat surface's at normal incidence, and the colour is that of its mirror reflection in daylight. They and ε are means over polarisations. The film is free-standing and has that mean ε, and the sunlight is AM1.5G. The sphere is far smaller than the wavelength, and a value for a range is a mean over photon energy.", "The lowest plasmon is taken as the first energy at which ε₁ rises through zero with an ε₂ under 2, or under 5 if that zero is sharp. The strongest peak of energy loss can lie far higher. Over 8 eV ε₁ often grazes zero, so the plasmon can be many eV wide, and another zero could have counted. Its energy hasn't been tested against measurement."], "structure": {"origin_choice": 2, "cell": {"a": 6.154, "b": 8.919, "c": 9.797}, "sites": [["Ca", "8a", 0.125, 0.125, 0.125], ["Ru", "16g", 0.125, 0.125, 0.4895], ["C", "16f", 0.125, 0.4434, 0.125]], "relaxed_in": "r²SCAN", "starting_structure": "a calculated one, made by putting other elements into a structure from the Materials Project or the Crystallography Open Database and relaxing it with the learned potential PET-OMat"}, "values": {"unscreened_plasma_energy_of_free_electrons_eV": 2.74, "least_unscreened_plasma_energy_over_polarisations_eV": 2.21, "polarisation_of_plasmon_and_onset": "along b", "lowest_plasmon_eV": 13.97, "interband_onset_eV": null, "reflectance_percent": {"450 nm": 47, "550 nm": 50, "633 nm": 49, "650 nm": 49}, "permittivity_at_633_nm": {"ε1": 12, "ε2": 20}, "interband_ε2": {"0.5 eV": 22, "0.75 eV": 31, "1 eV": 12, "1.25 eV": 15, "1.5 eV": 16, "2 eV": 20, "3 eV": 16, "5 eV": 8.6}, "colour_CIELAB": {"L*": 76, "a*": -1, "b*": 3, "C*": 3}, "sunlight_absorbed_by_an_opaque_piece_percent": 52, "daylight_through_a_10_nm_film_percent": 22, "width_of_hyperbolic_range_eV": 0.0, "absorption_of_a_small_sphere_in_water_um2_per_um3": {"400 to 700 nm": 12, "700 to 1350 nm": 4.8}, "mean_interband_ε2_from_800_to_2500_nm": 20}, "ground_state": {"method": "r²SCAN", "program": "dft", "energy_above_hull_meV_per_atom": 6, "magnetic_order": "none"}, "notes_on_the_results": {"notes": ["The free electrons' plasma energy is 2.74 eV (2.6 along a, 3.3 along b and 2.2 along c). The plasmon is given for light polarised along b, where the crystal conducts best. That polarisation's ε₁ first rises through zero at 0.45 eV, but with an ε₂ of 43 that is too damped to count as a plasmon. The lowest zero that is sharp, or has little loss, is the plasmon at 13.97 eV.", "Up to 8 eV, the mean ε₂ of the transitions between bands has local peaks of 35 at 0.7 eV and 20 at 2.2 eV. For light polarised along b, the ε₂ of the transitions between bands is already over 1 at 0.3 eV, the lowest energy that is looked at, so no onset is given. A clear window, in which it stays under 1 just above the plasmon, is looked for only where the plasmon lies under 5 eV.", "At 633 nm, depending on the polarisation, it reflects 52% along a, 47% along b and 48% along c, a contrast of 5 points.", "The absorption of a small sphere of it in water has no strong, clear peak between 0.5 and 5 eV, but rises to 52 μm² per μm³ by 5 eV. The sphere's plasmon needs ε₁ near −3.5 and a small ε₂.", "From 5.47 eV to 6.44 eV, ε₁ is negative for one polarisation and positive for another, and that is the widest of several such stretches. But to count as hyperbolic it has to be larger in size than ε₂ in both, and no such range is 0.05 eV wide. Within that stretch it comes nearest at 5.72 eV, where ε is 0.25 + 7.9i along a, 1.5 + 7.1i along b and −1.7 + 9.4i along c."]}, "run_times": {"this_property": ["r²SCAN single point with independent-particle optics (10 atoms, 8×8×8 k-mesh, 73 empty bands, k·p interpolation between the k-points): 11 min on 4 vCPUs (AMD EPYC)."]}}